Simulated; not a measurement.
{"formula": "NbO2", "space_group": "I4_1/a", "property": "permittivity and refractive index", "units": {}, "notes": ["The starting structure is a measured one from the Crystallography Open Database, with 48 atoms in the primitive cell.", "A method without structure_from relaxed the crystal itself. Its time sums all of its runs on this crystal, with any search of magnetic orders. A method with structure_from starts from that ground state, whose runs its time leaves out, and so does one with relaxed_again_from, which then relaxes the crystal by its own method. Runs on elements and free atoms, which many crystals share, are mostly left out too. Machines differ, so like runs' times can differ severalfold. K-points are counted before symmetry."], "caution": "Some of these results are doubtful; see the notes after them.", "calculated": {"the local density approximation": [{"method": "LDA", "program": "dft", "structure_from": "LDA", "calculation": "the dielectric response", "qualified_as": {"refractive index": "of the electrons alone, at long wavelengths", "birefringence": "of the electrons alone, at long wavelengths; in size"}, "caution": "Some of these results are doubtful; see the notes after them.", "values": {"static permittivity": 55.9, "electronic permittivity": 15.6, "refractive index": 3.94, "birefringence": 0.289}, "details": {"static permittivity": "a mean over directions, with 61.6 along a and 44.5 along c of the calculated I4_1/a cell", "electronic permittivity": "a mean over directions, with 16.3 along a and 14.1 along c of the calculated I4_1/a cell", "refractive index": "a mean over directions, with 4.04 along a and 3.75 along c of the calculated I4_1/a cell"}, "vCPU_hours": 17, "longest_run": "LDA DFPT Γ-point phonons, permittivity and Born charges with their ground state (48 atoms, 81 k-points, 160-point k-mesh for the field's response in a reduced basis): 64 min on 16 vCPUs (AMD EPYC)", "notes_on_the_results": {"notes": ["The k-mesh may be coarse for the vibrations. It wasn't refined further, since a small error in their forces would change the static permittivity by under 4%.", "In LDA, whose gaps are usually too narrow, the least direct gap is only 0.47 eV, so the index and the figures that follow from it may be too large."]}}], "GGAs": [{"method": "BLYP", "program": "dft", "structure_from": "BLYP", "calculation": "the dielectric response", "qualified_as": {"refractive index": "of the electrons alone, at long wavelengths", "birefringence": "of the electrons alone, at long wavelengths; in size"}, "caution": "Some of these results are doubtful; see the notes after them.", "values": {"static permittivity": 35.4, "electronic permittivity": 12.1, "refractive index": 3.48, "birefringence": 0.205}, "details": {"static permittivity": "a mean over directions, with 40.3 along a and 25.6 along c of the calculated I4_1/a cell", "electronic permittivity": "a mean over directions, with 12.6 along a and 11.2 along c of the calculated I4_1/a cell", "refractive index": "a mean over directions, with 3.55 along a and 3.34 along c of the calculated I4_1/a cell"}, "vCPU_hours": 21, "longest_run": "BLYP DFPT Γ-point phonons, permittivity and Born charges with their ground state (48 atoms, 81 k-points, 160-point k-mesh for the field's response in a reduced basis): 39 min on 32 vCPUs (AMD EPYC)", "notes_on_the_results": {"notes": ["In BLYP, whose gaps are usually too narrow, the least direct gap is only 0.58 eV, so the index and the figures that follow from it may be too large."]}}, {"method": "PBE", "program": "dft", "structure_from": "PBE", "calculation": "the dielectric response", "qualified_as": {"refractive index": "of the electrons alone, at long wavelengths", "birefringence": "of the electrons alone, at long wavelengths; in size"}, "caution": "Some of these results are doubtful; see the notes after them.", "values": {"static permittivity": 40.0, "electronic permittivity": 12.8, "refractive index": 3.58, "birefringence": 0.276}, "details": {"static permittivity": "a mean over directions, with 46.9 along a and 26.3 along c of the calculated I4_1/a cell", "electronic permittivity": "a mean over directions, with 13.5 along a and 11.5 along c of the calculated I4_1/a cell", "refractive index": "a mean over directions, with 3.67 along a and 3.4 along c of the calculated I4_1/a cell"}, "vCPU_hours": 42, "longest_run": "PBE DFPT Γ-point phonons, permittivity and Born charges with their ground state (48 atoms, 81 k-points, 160-point k-mesh for the field's response in a reduced basis): 80 min on 32 vCPUs (Intel Xeon)", "notes_on_the_results": {"notes": ["In PBE, whose gaps are usually too narrow, the least direct gap is only 0.59 eV, so the index and the figures that follow from it may be too large."]}}, {"method": "PBEsol", "program": "dft", "structure_from": "PBEsol", "calculation": "the dielectric response", "qualified_as": {"refractive index": "of the electrons alone, at long wavelengths", "birefringence": "of the electrons alone, at long wavelengths; in size"}, "caution": "Some of these results are doubtful; see the notes after them.", "values": {"static permittivity": 51.6, "electronic permittivity": 14.5, "refractive index": 3.81, "birefringence": 0.348}, "details": {"static permittivity": "a mean over directions, with 60.5 along a and 33.6 along c of the calculated I4_1/a cell", "electronic permittivity": "a mean over directions, with 15.4 along a and 12.8 along c of the calculated I4_1/a cell", "refractive index": "a mean over directions, with 3.92 along a and 3.57 along c of the calculated I4_1/a cell"}, "vCPU_hours": 38, "longest_run": "PBEsol DFPT Γ-point phonons, permittivity and Born charges with their ground state (48 atoms, 81 k-points, 160-point k-mesh for the field's response in a reduced basis): 72 min on 32 vCPUs (Intel Xeon)", "notes_on_the_results": {"notes": ["The k-mesh may be coarse for the vibrations. It wasn't refined further, since a small error in their forces would change the static permittivity by under 4%.", "In PBEsol, whose gaps are usually too narrow, the least direct gap is only 0.53 eV, so the index and the figures that follow from it may be too large."]}}, {"method": "PBEsol", "program": "dft", "structure_from": "r²SCAN", "calculation": "the electrons' response", "qualified_as": {"electronic permittivity": "on the structure from r²SCAN", "refractive index": "on the structure from r²SCAN, of the electrons alone, at long wavelengths", "birefringence": "on the structure from r²SCAN, of the electrons alone, at long wavelengths; in size"}, "values": {"electronic permittivity": 13.6, "refractive index": 3.69, "birefringence": 0.336}, "details": {"electronic permittivity": "a mean over directions, with 14.4 along a and 12 along c of the calculated I4_1/a cell", "refractive index": "a mean over directions, with 3.8 along a and 3.47 along c of the calculated I4_1/a cell"}, "vCPU_hours": 8.0, "longest_run": "PBEsol DFPT permittivity and Born charges with their ground state (48 atoms, 81 k-points, 160-point k-mesh for the field's response in a reduced basis): 15 min on 32 vCPUs (Intel Xeon)"}, {"method": "revPBE", "program": "dft", "structure_from": "revPBE", "calculation": "the dielectric response", "qualified_as": {"refractive index": "of the electrons alone, at long wavelengths", "birefringence": "of the electrons alone, at long wavelengths; in size"}, "caution": "Some of these results are doubtful; see the notes after them.", "values": {"static permittivity": 36.0, "electronic permittivity": 11.9, "refractive index": 3.46, "birefringence": 0.206}, "details": {"static permittivity": "a mean over directions, with 41.4 along a and 25.4 along c of the calculated I4_1/a cell", "electronic permittivity": "a mean over directions, with 12.4 along a and 11 along c of the calculated I4_1/a cell", "refractive index": "a mean over directions, with 3.52 along a and 3.32 along c of the calculated I4_1/a cell"}, "vCPU_hours": 36, "longest_run": "revPBE DFPT Γ-point phonons, permittivity and Born charges with their ground state (48 atoms, 81 k-points, 160-point k-mesh for the field's response in a reduced basis): 67 min on 32 vCPUs (Intel Xeon)", "notes_on_the_results": {"notes": ["In revPBE, whose gaps are usually too narrow, the least direct gap is only 0.63 eV, so the index and the figures that follow from it may be too large."]}}, {"method": "RPBE", "program": "dft", "structure_from": "RPBE", "calculation": "the dielectric response", "qualified_as": {"refractive index": "of the electrons alone, at long wavelengths", "birefringence": "of the electrons alone, at long wavelengths; in size"}, "caution": "Some of these results are doubtful; see the notes after them.", "values": {"static permittivity": 34.9, "electronic permittivity": 11.6, "refractive index": 3.41, "birefringence": 0.183}, "details": {"static permittivity": "a mean over directions, with 39.8 along a and 25.1 along c of the calculated I4_1/a cell", "electronic permittivity": "a mean over directions, with 12 along a and 10.8 along c of the calculated I4_1/a cell", "refractive index": "a mean over directions, with 3.47 along a and 3.28 along c of the calculated I4_1/a cell"}, "vCPU_hours": 30, "longest_run": "RPBE DFPT Γ-point phonons, permittivity and Born charges with their ground state (48 atoms, 81 k-points, 160-point k-mesh for the field's response in a reduced basis): 57 min on 32 vCPUs (Intel Xeon)", "notes_on_the_results": {"notes": ["In RPBE, whose gaps are usually too narrow, the least direct gap is only 0.64 eV, so the index and the figures that follow from it may be too large."]}}], "GGAs with dispersion forces": [{"method": "PBE+D3", "program": "dft", "structure_from": "PBE+D3", "calculation": "the dielectric response", "qualified_as": {"refractive index": "of the electrons alone, at long wavelengths", "birefringence": "of the electrons alone, at long wavelengths; in size"}, "caution": "Some of these results are doubtful; see the notes after them.", "values": {"static permittivity": 43.1, "electronic permittivity": 13.1, "refractive index": 3.62, "birefringence": 0.294}, "details": {"static permittivity": "a mean over directions, with 51.2 along a and 26.7 along c of the calculated I4_1/a cell", "electronic permittivity": "a mean over directions, with 13.8 along a and 11.7 along c of the calculated I4_1/a cell", "refractive index": "a mean over directions, with 3.72 along a and 3.42 along c of the calculated I4_1/a cell"}, "vCPU_hours": 37, "longest_run": "PBE+D3 DFPT Γ-point phonons, permittivity and Born charges with their ground state (48 atoms, 81 k-points, 160-point k-mesh for the field's response in a reduced basis): 69 min on 32 vCPUs (Intel Xeon)", "notes_on_the_results": {"notes": ["In PBE+D3, whose gaps are usually too narrow, the least direct gap is only 0.59 eV, so the index and the figures that follow from it may be too large."]}}, {"method": "revPBE+D3", "program": "dft", "structure_from": "revPBE+D3", "calculation": "the dielectric response", "qualified_as": {"refractive index": "of the electrons alone, at long wavelengths", "birefringence": "of the electrons alone, at long wavelengths; in size"}, "caution": "Some of these results are doubtful; see the notes after them.", "values": {"static permittivity": 40.9, "electronic permittivity": 12.6, "refractive index": 3.54, "birefringence": 0.256}, "details": {"static permittivity": "a mean over directions, with 48.7 along a and 25.4 along c of the calculated I4_1/a cell", "electronic permittivity": "a mean over directions, with 13.1 along a and 11.4 along c of the calculated I4_1/a cell", "refractive index": "a mean over directions, with 3.63 along a and 3.37 along c of the calculated I4_1/a cell"}, "vCPU_hours": 30, "longest_run": "revPBE+D3 DFPT Γ-point phonons, permittivity and Born charges with their ground state (48 atoms, 81 k-points, 160-point k-mesh for the field's response in a reduced basis): 56 min on 32 vCPUs (Intel Xeon)", "notes_on_the_results": {"notes": ["In revPBE+D3, whose gaps are usually too narrow, the least direct gap is only 0.62 eV, so the index and the figures that follow from it may be too large."]}}], "meta-GGAs": [{"method": "r²SCAN", "program": "dft", "structure_from": "r²SCAN", "calculation": "the dielectric response", "qualified_as": {"refractive index": "of the electrons alone, at long wavelengths", "birefringence": "of the electrons alone, at long wavelengths; in size"}, "caution": "Some of these results are doubtful; see the notes after them.", "values": {"static permittivity": 30.9, "electronic permittivity": 9.73, "refractive index": 3.12, "birefringence": 0.0349}, "details": {"static permittivity": "a mean over directions, with 35.5 along a and 21.6 along c of the calculated I4_1/a cell", "electronic permittivity": "a mean over directions, with 9.8 along a and 9.58 along c of the calculated I4_1/a cell", "refractive index": "a mean over directions, with 3.13 along a and 3.1 along c of the calculated I4_1/a cell"}, "vCPU_hours": 33, "longest_run": "r²SCAN DFPT Γ-point phonons, permittivity and Born charges with their ground state (48 atoms, 81 k-points, 160-point k-mesh for the field's response in a reduced basis): 61 min on 32 vCPUs (AMD EPYC)", "notes_on_the_results": {"notes": ["In r²SCAN, whose gaps are usually too narrow, the least direct gap is only 0.80 eV, so the index and the figures that follow from it may be too large."]}}, {"method": "r²SCAN", "program": "dft", "structure_from": "r²SCAN+rVV10", "calculation": "the dielectric response", "qualified_as": {"refractive index": "of the electrons alone, at long wavelengths", "birefringence": "of the electrons alone, at long wavelengths; in size"}, "values": {"electronic permittivity": 9.88, "refractive index": 3.14, "birefringence": 0.049}, "details": {"electronic permittivity": "a mean over directions, with 9.98 along a and 9.67 along c of the calculated I4_1/a cell", "refractive index": "a mean over directions, with 3.16 along a and 3.11 along c of the calculated I4_1/a cell"}, "vCPU_hours": 18, "longest_run": "r²SCAN+rVV10 finite-difference Γ-point phonons with their ground state (48 atoms, 81 k-points): 35 min on 16 vCPUs (AMD EPYC)", "time_is_shared_with": ["r²SCAN+rVV10"]}, {"method": "r²SCAN", "program": "dft", "structure_from": "r²SCAN+D4", "calculation": "the dielectric response", "qualified_as": {"refractive index": "of the electrons alone, at long wavelengths", "birefringence": "of the electrons alone, at long wavelengths; in size"}, "values": {"electronic permittivity": 9.83, "refractive index": 3.13, "birefringence": 0.0423}, "details": {"electronic permittivity": "a mean over directions, with 9.91 along a and 9.65 along c of the calculated I4_1/a cell", "refractive index": "a mean over directions, with 3.15 along a and 3.11 along c of the calculated I4_1/a cell"}, "vCPU_hours": 11, "longest_run": "r²SCAN+D4 finite-difference Γ-point phonons with their ground state (48 atoms, 81 k-points): 20 min on 16 vCPUs (AMD EPYC)", "time_is_shared_with": ["r²SCAN+D4"]}, {"method": "r²SCAN with independent particles and r²SCAN's gap", "program": "dft", "structure_from": "r²SCAN", "calculation": "an absorption spectrum", "qualified_as": {"electronic permittivity": "a mean over directions", "refractive index": "at long wavelengths; a mean over directions", "birefringence": "at long wavelengths; in size"}, "values": {"electronic permittivity": 10.5, "refractive index": 3.23, "birefringence": 0.269}, "vCPU_hours": 4.8, "longest_run": "r²SCAN single point with independent-particle optics (48 atoms, 81 k-points, 208 empty bands): 17 min on 16 vCPUs (AMD EPYC)"}, {"method": "r²SCAN+D3", "program": "dft", "structure_from": "r²SCAN+D3", "calculation": "the dielectric response", "qualified_as": {"refractive index": "of the electrons alone, at long wavelengths", "birefringence": "of the electrons alone, at long wavelengths; in size"}, "caution": "Some of these results are doubtful; see the notes after them.", "values": {"static permittivity": 31.4, "electronic permittivity": 9.83, "refractive index": 3.14, "birefringence": 0.0443}, "details": {"static permittivity": "a mean over directions, with 36.4 along a and 21.4 along c of the calculated I4_1/a cell", "electronic permittivity": "a mean over directions, with 9.92 along a and 9.65 along c of the calculated I4_1/a cell", "refractive index": "a mean over directions, with 3.15 along a and 3.11 along c of the calculated I4_1/a cell"}, "vCPU_hours": 36, "longest_run": "r²SCAN+D3 DFPT Γ-point phonons, permittivity and Born charges with their ground state (48 atoms, 81 k-points, 160-point k-mesh for the field's response in a reduced basis): 67 min on 32 vCPUs (AMD EPYC)", "notes_on_the_results": {"notes": ["In r²SCAN+D3, whose gaps are usually too narrow, the least direct gap is only 0.79 eV, so the index and the figures that follow from it may be too large."]}}, {"method": "r²SCAN+D4", "program": "dft", "structure_from": "r²SCAN+D4", "calculation": "the dielectric response", "caution": "Some of these results are doubtful; see the notes after them.", "values": {"static permittivity": 31.3}, "details": {"static permittivity": "a mean over directions, with 36.1 along a and 21.6 along c of the calculated I4_1/a cell"}, "vCPU_hours": 11, "longest_run": "r²SCAN+D4 finite-difference Γ-point phonons with their ground state (48 atoms, 81 k-points): 20 min on 16 vCPUs (AMD EPYC)", "time_is_shared_with": ["r²SCAN"]}, {"method": "r²SCAN+rVV10", "program": "dft", "structure_from": "r²SCAN+rVV10", "calculation": "the dielectric response", "caution": "Some of these results are doubtful; see the notes after them.", "values": {"static permittivity": 31.8}, "details": {"static permittivity": "a mean over directions, with 37 along a and 21.5 along c of the calculated I4_1/a cell"}, "vCPU_hours": 18, "longest_run": "r²SCAN+rVV10 finite-difference Γ-point phonons with their ground state (48 atoms, 81 k-points): 35 min on 16 vCPUs (AMD EPYC)", "time_is_shared_with": ["r²SCAN"]}], "hybrid functionals": [{"method": "B3LYP", "program": "dft", "structure_from": "B3LYP", "calculation": "the dielectric response", "qualified_as": {"refractive index": "of the electrons alone, at long wavelengths", "birefringence": "of the electrons alone, at long wavelengths; in size"}, "notes": ["The force constants come from a coarser k-mesh than usual, and are corrected by the change that r²SCAN shows between the two."], "values": {"static permittivity": 24.4, "electronic permittivity": 6.88, "refractive index": 2.62, "birefringence": 0.286}, "details": {"static permittivity": "a mean over directions, with 26.3 along a and 20.5 along c of the calculated I4_1/a cell", "electronic permittivity": "a mean over directions, with 6.37 along a and 7.89 along c of the calculated I4_1/a cell", "refractive index": "a mean over directions, with 2.52 along a and 2.81 along c of the calculated I4_1/a cell"}, "vCPU_hours": 412, "longest_run": "B3LYP DFPT permittivity and Born charges with their ground state (48 atoms, 24 k-points): 6.9 h on 32 vCPUs (AMD EPYC)"}, {"method": "PBE0", "program": "dft", "structure_from": "PBE0", "calculation": "the dielectric response", "qualified_as": {"refractive index": "of the electrons alone, at long wavelengths", "birefringence": "of the electrons alone, at long wavelengths; in size"}, "notes": ["The force constants come from a coarser k-mesh than usual, and are corrected by the change that r²SCAN shows between the two."], "values": {"static permittivity": 23.6, "electronic permittivity": 6.68, "refractive index": 2.58, "birefringence": 0.298}, "details": {"static permittivity": "a mean over directions, with 25.7 along a and 19.3 along c of the calculated I4_1/a cell", "electronic permittivity": "a mean over directions, with 6.15 along a and 7.72 along c of the calculated I4_1/a cell", "refractive index": "a mean over directions, with 2.48 along a and 2.78 along c of the calculated I4_1/a cell"}, "vCPU_hours": 286, "longest_run": "PBE0 DFPT permittivity and Born charges with their ground state (48 atoms, 24 k-points): 5.7 h on 32 vCPUs (AMD EPYC)"}, {"method": "r²SCAN with independent particles and HSE06's gap", "program": "dft", "structure_from": "r²SCAN", "calculation": "an absorption spectrum", "qualified_as": {"electronic permittivity": "a mean over directions", "refractive index": "at long wavelengths; a mean over directions", "birefringence": "at long wavelengths; in size"}, "values": {"electronic permittivity": 8.36, "refractive index": 2.89, "birefringence": 0.284}, "vCPU_hours": 8.8, "longest_run": "r²SCAN single point with independent-particle optics (48 atoms, 81 k-points, 208 empty bands): 21 min on 16 vCPUs (AMD EPYC)"}, {"method": "r²SCAN0", "program": "dft", "structure_from": "r²SCAN0", "calculation": "the dielectric response", "qualified_as": {"refractive index": "of the electrons alone, at long wavelengths", "birefringence": "of the electrons alone, at long wavelengths; in size"}, "values": {"electronic permittivity": 6.29, "refractive index": 2.51, "birefringence": 0.331}, "details": {"electronic permittivity": "a mean over directions, with 5.73 along a and 7.42 along c of the calculated I4_1/a cell", "refractive index": "a mean over directions, with 2.39 along a and 2.72 along c of the calculated I4_1/a cell"}, "vCPU_hours": 478, "longest_run": "r²SCAN0 DFPT Γ-point phonons with their ground state, unfinished (48 atoms, 3×3×3 k-mesh): 10 h on 32 vCPUs (AMD EPYC)"}, {"method": "r²SCANh", "program": "dft", "structure_from": "r²SCANh", "calculation": "the dielectric response", "qualified_as": {"refractive index": "of the electrons alone, at long wavelengths", "birefringence": "of the electrons alone, at long wavelengths; in size"}, "values": {"electronic permittivity": 7.48, "refractive index": 2.73, "birefringence": 0.186}, "details": {"electronic permittivity": "a mean over directions, with 7.13 along a and 8.16 along c of the calculated I4_1/a cell", "refractive index": "a mean over directions, with 2.67 along a and 2.86 along c of the calculated I4_1/a cell"}, "vCPU_hours": 444, "longest_run": "r²SCANh DFPT Γ-point phonons with their ground state, unfinished (48 atoms, 3×3×3 k-mesh): 10 h on 32 vCPUs (AMD EPYC)"}], "GW and the Bethe–Salpeter equation": [{"method": "r²SCAN with independent particles and G₀W₀'s gap", "program": "dft", "structure_from": "r²SCAN", "calculation": "an absorption spectrum", "qualified_as": {"electronic permittivity": "a mean over directions", "refractive index": "at long wavelengths; a mean over directions", "birefringence": "at long wavelengths; in size"}, "notes": ["A shift to G₀W₀'s gap, with no excitons to draw the absorption back down, tends to make the index and its dispersion too low, most where the gap is wide."], "values": {"electronic permittivity": 8.83, "refractive index": 2.97, "birefringence": 0.286}, "vCPU_hours": 48, "longest_run": "G₀W₀@r²SCAN quasiparticle energies with their ground state (48 atoms, 24 k-points, 1,482 bands, 100 eV screening cutoff): 28 min on 60 vCPUs (Intel Xeon)"}]}, "without_a_value": [{"methods": ["the dielectric response, on HSE06"], "why": "It gave no result. It was stopped before it finished. "}, {"methods": ["the dielectric response, on HSE06+D3"], "why": "It gave no result. It was stopped before it finished. "}, {"methods": ["the dielectric response, on HSEsol"], "why": "It gave no result. It was stopped before it finished. "}, {"methods": ["the electrons' response (functional: hse06), on r²SCAN"], "why": "It gave no result. It was stopped before it finished. "}], "notes_on_the_results": {"notes_on_several_methods": [{"methods": ["r²SCAN, on the structure from r²SCAN+rVV10", "r²SCAN, on the structure from r²SCAN+D4", "r²SCAN+D4", "r²SCAN+rVV10"], "note": "In r²SCAN, whose gaps are usually too narrow, the least direct gap is only 0.79 eV, so the index and the figures that follow from it may be too large."}]}}